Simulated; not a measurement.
{"formula": "FrFeSe2", "space_group": "C2/c", "property": "magnetic ordering temperature, exchange couplings and magnons", "method": {"name": "r²SCAN linear response, with a classical Monte Carlo", "program": "The DFT code and UppASD 6.0.2", "known_error": "On insulators it came within a fifth of the measured ordering temperature for 10 of 16 in our first test, but within a quarter for only 3 of 11 in a second, where it gave 0.5 to 5 times the measured one."}, "notes": ["The spins are turned slightly, with all the electrons free to relax, and the energy is mapped on E = −Σ J e·e over pairs of unit vectors, so a positive J favours parallel spins.", "The magnons are from linear spin-wave theory without anisotropy.", "The response is on a k-mesh of 80 points, with 92 empty bands and a smearing of 0.05 eV.", "The Curie–Weiss temperature is much rougher than an ordering temperature, and can have the wrong sign where couplings compete.", "A coupling's neighbours are the number of such pairs that an atom of its first site has, on average.", "With the same couplings, quantum spins S would have mean-field and Curie–Weiss temperatures (S + 1)/S times as large as these classical ones.", "For Cr, Mn, Fe and Ni, r²SCAN's couplings are about 1.1 to 1.7 times too strong (judging by Alaei et al., arXiv:2504.15764). Classical spins order too low, which partly hides that in the temperature.", "The values leave out spin–orbit coupling.", "The remaining notes are on the crystal's structure and ground state.", "Nearly all the compounds of Fr from which the hull is built are copies of like elements' compounds, so a missing competing phase is likelier than usual.", "Without a U, the gap in r²SCAN+rVV10 of a compound with moments on an open d shell can be several times too narrow.", "r²SCAN+rVV10 can choose the wrong magnetic order, or give one to a crystal that really has none."], "caution": "Some of these results are doubtful; see the notes after them.", "values": {"neel_temperature_K": null, "mean_field_temperature_K": 1660, "curie_weiss_temperature_K": -1850, "model_keeps_the_order": true, "magnon_bandwidth_meV": 196, "fastest_magnon_speed_km_per_s": 86, "slowest_magnon_speed_km_per_s": 8.1, "mean_spins_with_what_they_induce_μB": {"Fe": 4.22}, "chief_couplings": [{"pair": "Fe–Fe", "distance_Å": 2.88, "neighbours": 2, "spins": "opposed", "J_meV": -222.5}, {"pair": "Fe–Fe", "distance_Å": 5.76, "neighbours": 2, "spins": "parallel", "J_meV": -10.0}, {"pair": "Fe–Fe", "distance_Å": 7.23, "neighbours": 2, "spins": "opposed", "J_meV": -1.8}, {"pair": "Fe–Fe", "distance_Å": 7.45, "neighbours": 4, "spins": "parallel", "J_meV": -0.8}]}, "structure": {"cell": {"a": 7.778, "b": 12.704, "c": 5.764, "beta": 111.57}, "sites": [["Fr", "4e", 0, 0.144, 0.25], ["Fe", "4e", 0, 0.5011, 0.25], ["Se", "8f", 0.1833, 0.3959, 0.0924]], "relaxed_in": "r²SCAN+rVV10", "starting_structure": "a guess, made by putting other elements into another crystal's structure, with its cell estimated from like compounds, by learned potentials and a fit to DFT's volumes"}, "ground_state": {"method": "r²SCAN+rVV10", "program": "dft", "energy_above_hull_meV_per_atom": 0, "magnetic_order": "antiferromagnetic"}, "notes_on_the_results": {"notes": ["In this calculation it is an insulator.", "All of one atom's couplings add up to: Fe +430 meV. In such a sum each counts as positive where it favours this order. The model fades them out between 7 and 14 Å, and each sum is of the faded ones, though the chief couplings are given whole. In the model, parallel spins lie 454 meV per spin above this order, with the structure held.", "In the model this order is stable against every small turn, so no spiral, canting or other order lies lower.", "In a classical Monte Carlo (UppASD) it orders at 179 K, against 1660 K in mean field. Its couplings of over a twentieth of the strongest join the spins only into chains. The Monte Carlo's figure then rests on what little holds the order together, and on the shape of the sample that was simulated, so it isn't given as a value. Whether and where the real crystal orders would also depend on quantum fluctuations and on the anisotropy, which is left out."]}, "run_times": {"this_property": ["r²SCAN single point (8 atoms, 60 k-points, spin-polarised, light settings): 61 s on 4 vCPUs (Intel Xeon).", "r²SCAN single point with exchange couplings (8 atoms, 80 k-points, spin-polarised): 76 s on 16 vCPUs (AMD EPYC).", "UppASD, classical Heisenberg Monte Carlo temperature scan with the model's ground state and spin waves (2 spins and 84 couplings per cell, supercells of some thousands of spins): 20 s on 16 vCPUs (Intel Xeon).", "Together these used 30 vCPU-minutes."]}}